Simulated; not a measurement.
{"formula": "CuHgF4", "space_group": "I4/mcm", "property": "magnetic ordering temperature, exchange couplings and magnons", "method": {"name": "r²SCAN+U (U = 3 eV on Cu) fit to collinear orders' energies, with a classical Monte Carlo", "program": "The DFT code and UppASD 6.0.2", "known_error": "Our tests had too few crystals with such spins to give its error."}, "notes": ["The couplings are from the energies of collinear orders, with the relaxed crystal held. 14 runs were made, in cells of up to 24 atoms. The k-meshes have 30 to 75 points.", "The Curie–Weiss temperature is much rougher than an ordering temperature, and can have the wrong sign where couplings compete.", "With the same couplings, quantum spins S would have mean-field and Curie–Weiss temperatures (S + 1)/S times as large as these classical ones.", "With a U the couplings and magnons may still be too strong. Classical spins order too low, which can hide that in the temperature.", "The values leave out spin–orbit coupling.", "The remaining notes are on the crystal's structure and ground state.", "In our tests on five chlorides and bromides, the gap in r²SCAN with a U was up to 1.5 eV too narrow. We have tested no fluoride, whose gap may be several eV too narrow.", "With spin–orbit coupling a gap in r²SCAN+U is usually too narrow, so it needn't be nearer the real one than the gap without.", "r²SCAN+U can choose the wrong magnetic order, or give one to a crystal that really has none."], "caution": "The crystal's structure or ground state is in some doubt; see the notes after the results.", "structure": {"cell": {"a": 5.432, "c": 10.458}, "sites": [["Cu", "4d", 0, 0.5, 0], ["Hg", "4a", 0, 0, 0.25], ["F", "16l", 0.1795, 0.6795, 0.1249]], "relaxed_in": "r²SCAN+U (U = 3 eV on Cu)", "starting_structure": "a calculated one, made by putting other elements into a structure from the Materials Project or the Crystallography Open Database and relaxing it with the learned potential PET-OMat"}, "values": {"neel_temperature_K": null}, "ground_state": {"method": "r²SCAN+U", "program": "dft", "energy_above_hull_meV_per_atom": 0, "magnetic_order": "antiferromagnetic"}, "notes_on_the_results": {"notes": ["Without a U, this fit gave KCuF₃ five times its measured temperature, so with spins on Cu none of the figures below is given as a value.", "They are fitted to E = −Σ J e·e over pairs of unit vectors, so a positive J favours parallel spins. There are 7 couplings, out to 7.7 Å, which take in those of longer bonds. The fit has no separate term for one bond within that reach, at 7.68 Å, so its coupling is either missing or taken in by others. The fit misses the energies by 0.00 meV per spin, where those energies span 1.1 meV per spin. The spins are Cu 1.0 μB, by the orders' net moments.", "The chief couplings in meV, each with the first atom's number of such neighbours and how their spins lie: Cu–Cu +0.07 (4 at 3.84 Å, parallel), +0.07 (2 at 5.23 Å, opposed), +0.01 (4 at 5.43 Å, parallel), −0.19 (4 at 6.49 Å, opposed), −0.01 (4 at 6.49 Å, opposed), −0.01 (8 at 7.54 Å, opposed), −0.02 (2 at 7.68 Å, parallel).", "All of one atom's couplings add up to: Cu +1.03 meV. In such a sum each counts as positive where it favours this order. In the model, parallel spins lie 0.76 meV per spin above this order, with the structure held.", "In the model this order is stable against every small turn, so no spiral, canting or other order lies lower.", "In a classical Monte Carlo (UppASD) it orders at 3.1 K, against 4.0 K in mean field. The Curie–Weiss temperature is −1.9 K for these classical spins.", "Magnons, by UppASD's linear spin-wave theory without anisotropy: their band is 2.6 meV wide, and long waves travel at 1.2 km/s in the fastest direction and 0.78 in the slowest.", "The remaining notes are on the crystal's structure and ground state.", "The ground state's band edges weren't searched for again with spin–orbit coupling, so its gap with that may be too wide."]}, "run_times": {"this_property": ["r²SCAN+U single point, 13 runs (spin-polarised): from 6 s (12 atoms, 75 k-points) to 52 s (24 atoms, 36 k-points) on 4 vCPUs, summing to 4.7 min.", "r²SCAN+U single point (24 atoms, 30 k-points, spin-polarised): 26 s on 16 vCPUs (Intel Xeon).", "UppASD, classical Heisenberg Monte Carlo temperature scan with the model's ground state and spin waves (4 spins and 56 couplings per cell, supercells of some thousands of spins): 20 s on 16 vCPUs (AMD EPYC).", "Together these used 31 vCPU-minutes."]}}